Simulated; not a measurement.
{"formula": "CaYCuTe3", "space_group": "P2_1/m", "property": "surface energy and band edges", "of": {"face": "(1 0 0)", "termination": "CuTe, with Ca at 1.01 Å beneath it as cut"}, "method": {"name": "r²SCAN+rVV10 on a slab, with HSE06 for the band edges that are marked so", "program": "dft", "known_error": "In our tests on ten faces, ionisation energies were on average 0.4 eV off in HSE06 and 0.8 in r²SCAN, and up to 1.1 and 1.7 too low (MgO), and seven faces' affinities 0.3 and 0.4 eV off on average, and up to 0.9 and 1.2; the surface energy is untested."}, "notes": ["The band edges are the crystal's own, and leave out the face's states in the gap.", "The slab is bare and stoichiometric. A learned potential (PET-OMat) chose its cut and starting positions, from which r²SCAN+rVV10 relaxed it, with its middle held. A reconstruction may have been missed.", "The values leave out spin–orbit coupling.", "The remaining notes are on the crystal's structure and ground state.", "r²SCAN+rVV10 puts Cu's and Ag's filled d levels too high, so such a compound's gap is typically 0.6 to 1.1 eV too narrow, and can close."], "caution": "Some of these results are doubtful; see the notes after them.", "values": {"surface_energy_J_per_m2": 0.59, "ionisation_energy_eV": 5.87, "electron_affinity_eV": 5.28, "ionisation_energy_hse06_eV": 6.25, "electron_affinity_hse06_eV": 5.18, "gap_at_face_eV": 0.16, "filled_surface_states_above_valence_top_eV": 0.42, "tensile_surface_stress_averaged_over_directions_N_per_m": -0.2, "outer_atoms_move_out_from_slab_middle_A": {"Te": 0.15, "Cu": -0.44}}, "structure": {"cell": {"a": 8.533, "b": 4.222, "c": 9.896, "beta": 102.46}, "sites": [["Ca", "2e", 0.1953, 0.25, 0.2737], ["Y", "2e", 0.6775, 0.25, 0.1677], ["Cu", "2e", 0.073, 0.25, 0.579], ["Te", "2e", 0.0748, 0.25, 0.8493], ["Te", "2e", 0.5844, 0.25, 0.8435], ["Te", "2e", 0.7567, 0.25, 0.4793]], "relaxed_in": "r²SCAN+rVV10", "starting_structure": "a calculated one from the Alexandria database", "slab": {"atoms": 36, "thickness_A": 25.0, "surface_cell": {"a": 4.22, "b": 9.9, "gamma": 90.0}}}, "ground_state": {"method": "r²SCAN+rVV10", "program": "dft", "energy_above_hull_meV_per_atom": 18, "magnetic_order": "none"}, "notes_on_the_results": {"notes": ["Relaxing moves Ca atoms by up to 1.7 Å, so the values are of a face that has rearranged, and may no longer end as it was cut.", "The cut breaks 9.6 Ca–Te (3.17 Å) and 4.8 Cu–Te (2.67 Å) bonds per nm², besides 4.8 Cu–Cu (2.76 Å) contacts, for the two new faces together."]}, "run_times": {"this_property": ["The learned potential PET-OMat, first guess at the structure, which DFT may not use (12 atoms): 8 s on 4 vCPUs (AMD EPYC).", "The learned potential PET-OMat, screening and relaxations of candidate slabs, 3 runs (at most 128 atoms): from 46 s (1 face) to 4.9 min (13 faces) on 16 vCPUs, summing to 6.5 min.", "r²SCAN+rVV10 relaxation in a fixed cell, 6 runs (cell with vacuum): from 20 s (24 atoms, 12 k-points, 6 steps) to 92 s (36 atoms, 18 k-points, 6 steps) on 16 vCPUs, summing to 4.0 min.", "r²SCAN+rVV10 single point, 9 runs: from 6 s (12 atoms, 105 k-points) to 42 s (36 atoms, 21 k-points, cell with vacuum) on 16 vCPUs, summing to 2.8 min.", "r²SCAN+rVV10 single point, 3 runs (24 atoms, 8 k-points, cell with vacuum): 35 to 59 s each on 4 vCPUs (Intel Xeon), summing to 2.2 min.", "r²SCAN+rVV10 single point with band energies, 3 runs (36 atoms, cell with vacuum): from 41 s to 71 s (both of those: 21 k-points, bands at 21 k-points) on 16 vCPUs, summing to 2.8 min.", "r²SCAN+rVV10 single point with band energies, 2 runs (12 atoms, bands at 1 k-point): 16 s (48 k-points) and 20 s (70 k-points) on 4 vCPUs (Intel Xeon).", "HSE06 single point with band energies (12 atoms, 48 k-points, bands at 1 k-point): 36 s on 16 vCPUs (Intel Xeon).", "HSE06 single point (12 atoms, 48 k-points): 3.0 min on 16 vCPUs (AMD EPYC).", "HSE06 single point, 3 runs (24 atoms, 8 k-points, cell with vacuum): 40 to 90 s each on 16 vCPUs, summing to 3.4 min.", "Together these used 6.4 vCPU-hours.", "These runs were for 3 cuts of its faces together."]}}